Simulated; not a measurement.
{"formula": "La2IrB10", "space_group": "Pbam", "property": "Mössbauer parameters", "of": {"nucleus": "193Ir"}, "method": {"name": "r²SCAN", "program": "dft", "known_error": "These runs use's own PAW data, which differ from the ground state's."}, "notes": ["Spin–orbit coupling is left out, which can move the gradients at and beside Ir. In our tests it moved some heavy elements' by next to nothing, and Bi's in Bi₂Se₃ by over half."], "values": {"sites": {"Ir": {"isomer_shift_mm_per_s": 0.8, "quadrupole_splitting_mm_per_s": -0.91, "Vzz_1e21_V_per_m2": -5.65, "asymmetry": 0.54, "Vzz_axis": "at 32° to its shortest bond (to B)"}}}, "structure": {"cell": {"a": 5.779, "b": 11.531, "c": 4.252}, "sites": [["La", "4g", 0.2094, 0.3664, 0], ["Ir", "2b", 0, 0, 0.5], ["B", "4h", 0.0553, 0.1924, 0.5], ["B", "4h", 0.1201, 0.5435, 0.5], ["B", "4h", 0.1395, 0.6967, 0.5], ["B", "8i", 0.2167, 0.1176, 0.201]], "relaxed_in": "r²SCAN", "starting_structure": "a calculated one from the Alexandria database"}, "ground_state": {"method": "r²SCAN", "program": "dft", "energy_above_hull_meV_per_atom": 0, "magnetic_order": "none"}, "notes_on_the_results": {"notes": ["The parameters are for atoms at rest. Velocities are for the γ ray of 73 keV. The splitting has the sign of eQVzz, for the ground level's tabulated quadrupole moment Q of +751 mb (Stone, IAEA, INDC(NDS)-0833, 2021).", "By Löwdin's projections in the DFT code, Ir's d orbitals hold 7.69 electrons, and dxy + dx²−y² − (dxz + dyz)/2 − dz² is +0.41, with z along the axis of Vzz. These counts move charge from anions to cations, so they compare only between sites with like neighbours, and to about 0.03 electron. A positive imbalance makes Vzz more positive, but uneven p orbitals, which aren't counted, often outweigh it.", "The isomer shift is against Ir metal, from the density at the nucleus by a straight line that is fitted to the measured shifts of 7 sites. So few sites make the known error itself unsure, and five of them are complex ions, which we calculated in salts of our own choice."]}, "run_times": {"this_property": ["r²SCAN single point with electric field gradients (26 atoms, 378 k-points): 57 s on 4 vCPUs (Intel Xeon).", "r²SCAN single point with electric field gradients on a coarser k-mesh as a check (26 atoms, 180 k-points): 50 s on 4 vCPUs (Intel Xeon).", "r²SCAN single point (26 atoms, 288 k-points): 15 s on 16 vCPUs (AMD EPYC).", "Together these used 11 vCPU-minutes."]}}